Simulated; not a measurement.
{"formula": "Cu2HgGeSeS3", "space_group": "Cm", "property": "surface energy and band edges", "of": {"face": "(0 0 1)", "terminations": ["half a plane of Cu, with 2 S at 1.15 Å beneath it as cut", "half a plane of Cu, with SeS at 1.29 Å beneath it as cut"]}, "method": {"name": "r²SCAN on a slab", "program": "dft"}, "notes": ["The cut leaves half of one plane on each side, and a face that ends in a whole plane can have very different values.", "The cut breaks 9.6 Cu–S (2.28 to 2.30 Å) and 3.2 Cu–Se (2.44 Å) bonds per nm², for the two new faces together.", "The slab's two sides differ, so its energy and stress are their means, and any pair of numbers is in the order of the terminations.", "The slab is bare and stoichiometric. A learned potential (PET-OMat) chose its cut.", "The values leave out spin–orbit coupling.", "The remaining notes are on the crystal's structure and ground state.", "r²SCAN puts Cu's and Ag's filled d levels too high, so such a compound's gap is typically 0.6 to 1.1 eV too narrow, and can close."], "caution": "Some of these results are doubtful; see the notes after them.", "values": {"mean_surface_energy_J_per_m2": null, "ionisation_energy_eV": null, "electron_affinity_eV": null}, "structure": {"cell": {"a": 7.894, "b": 7.877, "c": 6.596, "beta": 126.21}, "sites": [["Cu", "4b", 0, 0.2351, 0], ["Hg", "2a", 0.4911, 0, 0.4839], ["Ge", "2a", 0.9815, 0, 0.4806], ["Se", "2a", 0.3548, 0, 0.7649], ["S", "2a", 0.8938, 0, 0.7505], ["S", "4b", 0.3546, 0.2751, 0.2156]], "relaxed_in": "r²SCAN", "starting_structure": "a calculated one from the Open Quantum Materials Database", "slab": {"atoms": 32, "thickness_A": 21.3, "surface_cell": {"a": 5.58, "b": 5.58, "gamma": 90.1}}}, "ground_state": {"method": "r²SCAN", "program": "dft", "energy_above_hull_meV_per_atom": 24, "magnetic_order": "none"}, "notes_on_the_results": {"notes": ["As cut, the slab seems to have an electric field inside, from a polar cut or from charge that passes between its sides, and it wasn't relaxed. Another termination of this face needn't have one. Such a field tilts a slab's levels, and makes its energy depend on its thickness. So its figures are unreliable, and none is given as a value."], "on_the_method": {"known_error": "None applies, since it gives no value."}}, "run_times": {"this_property": ["The learned potential PET-OMat, first guess at the structure, which DFT may not use (8 atoms): 7 s on 4 vCPUs (Intel Xeon).", "The learned potential PET-OMat, screening and relaxations of candidate slabs, 4 runs (at most 128 atoms): from 38 s (1 face) to 4.0 min (13 faces) on 16 vCPUs, summing to 7.6 min.", "r²SCAN single point, 26 runs: from 23 s (16 atoms, 105 k-points) to 8.6 min (80 atoms, 54 k-points, cell with vacuum) on 16 vCPUs (AMD EPYC), summing to 54 min.", "r²SCAN single point, 4 runs (8 atoms): from 31 s (225 k-points) to 43 s (210 k-points) on 4 vCPUs (AMD EPYC), summing to 2.6 min.", "r²SCAN relaxation in a fixed cell, 4 runs (12 k-points, cell with vacuum): from 92 s (48 atoms, 5 steps) to 4.6 min (80 atoms, 6 steps) on 16 vCPUs (AMD EPYC), summing to 12 min.", "r²SCAN single point with band energies, 2 runs (80 atoms, 15 k-points, bands at 17 k-points, cell with vacuum): 4.5 to 4.8 min each on 16 vCPUs (AMD EPYC).", "r²SCAN single point with band energies, 2 runs (8 atoms, bands at 1 k-point): 20 s (100 k-points) and 21 s (128 k-points) on 4 vCPUs (AMD EPYC).", "HSE06 single point with band energies, 2 runs (8 atoms, 100 k-points): 59 s (bands at 3 k-points) and 66 s (bands at 5 k-points) on 16 vCPUs (AMD EPYC).", "HSE06 single point, 3 runs: from 47 s (8 atoms, 100 k-points) to 84 min (48 atoms, 6 k-points, cell with vacuum) on 16 vCPUs (AMD EPYC), summing to 2.7 h.", "Together these used 66 vCPU-hours.", "These runs were for 7 cuts of its faces together."]}}